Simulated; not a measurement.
{"formula": "Na3Ca2RuO6", "space_group": "C2/m", "property": "relaxed structure and formation energy", "method": {"name": "r²SCAN", "program": "dft", "known_error": "On oxides and halides in our tests, it missed measured formation enthalpies by 0.07 eV per atom and volumes by 1% on average. Its competing phases and elements may have used any of our builds. Put on one zero, their energies agreed within 0.13 meV per atom in nine of ten, but about one magnetic run in fifty ended in another state."}, "notes": ["A learned potential took the relaxation's first steps, and DFT finished it. No distortion of lower symmetry was looked for, except any that an order of spins or orbitals brings, so the crystal may be unstable against one.", "The hull is built from a list of measured and predicted phases of these elements, in the same method. Most of those were relaxed by a learned potential and then loosely by DFT, which in a few left the potential's cell as it was.", "In our tests the cohesive energies of 22 transition metals missed by 0.4 eV per atom on average, and a compound carries its elements' errors in proportion.", "A label such as Na1 counts that element's sites, in the structure's order.", "The formation energy is relative to bcc Na, fcc Ca, hcp Ru and O₂ molecules.", "Our list of phases has no other structure of this formula, so none was compared.", "Its gap is called direct or indirect in the zone of the magnetic cell, which is twice as large as the crystal's primitive cell and folds its bands.", "The calculation leaves out spin–orbit coupling, which is strong on Ru, and can change or remove the moments, and with them the order and any gap.", "r²SCAN can choose the wrong magnetic order, or give one to a crystal that really has none."], "caution": "Some of these results are doubtful; see the notes after them.", "structure": {"cell": {"a": 5.664, "b": 9.817, "c": 5.734, "beta": 109.45}, "sites": [["Na", "2a", 0, 0, 0], ["Na", "4g", 0, 0.3407, 0], ["Ca", "4h", 0, 0.1672, 0.5], ["Ru", "2d", 0, 0.5, 0.5], ["O", "4i", 0.279, 0, 0.7058], ["O", "8j", 0.2156, 0.3551, 0.7132]], "relaxed_in": "r²SCAN", "before_relaxation": {"source": "a calculated one from the Alexandria database", "space_group": "C2/m", "cell": {"a": 5.723, "b": 9.926, "c": 5.824, "beta": 109.22}, "sites": [["Na", "2a", 0, 0, 0], ["Na", "4g", 0, 0.3417, 0], ["Ca", "4h", 0, 0.1674, 0.5], ["Ru", "2d", 0, 0.5, 0.5], ["O", "4i", 0.2767, 0, 0.7052], ["O", "8j", 0.2157, 0.3545, 0.7126]]}}, "values": {"formation_energy_eV_per_atom": -2.146, "energy_above_hull_meV_per_atom": 0, "cohesive_energy_eV_per_atom": 4.71, "band_gap_eV": 1.68, "gap_is_direct": false, "least_direct_gap_eV": 1.73, "density_g_per_cm3": 3.82, "volume_Å3_per_atom": 12.53, "magnetic_order": "antiferromagnetic", "kind_of_order_is_decided_in_this_method": true, "net_moment_μB_per_formula_unit": 0.0, "dimensions_of_bonding": 3, "is_polar": false, "nearest_neighbours_Å": {"Ru–O": 1.99, "Ca–O": 2.31, "Na–O": 2.34}, "neighbours": {"Na1": "6 O (4 at 2.36 and 2 at 2.67 Å) [NaO₆ octahedron, uneven bonds, angles 74 to 106°]", "Na2": "6 O (2 at 2.34, 2 at 2.36 and 2 at 2.69 Å) [NaO₆ octahedron, uneven bonds, angles 75 to 101°]", "Ca": "6 O (2 at 2.31, 2 at 2.32 and 2 at 2.33 Å) [CaO₆ octahedron, angles 74 to 98°]", "Ru": "6 O (2 at 1.99 and 4 at 2.00 Å) [RuO₆ octahedron]", "O1": "1 Ru at 1.99 Å, 2 Ca at 2.31 Å and 3 Na (2 at 2.34 and 1 at 2.67 Å)", "O2": "1 Ru at 2.00 Å, 2 Ca at 2.32 and 2.33 Å and 3 Na (2 at 2.36 and 1 at 2.69 Å)"}, "shortest_distances_of_other_pairs_Å": {"Na–Na": 3.13, "Ca–Ca": 3.27, "Na–Ru": 3.27, "Ca–Ru": 3.27, "Na–Ca": 3.29}, "lowest_mixture_of_other_formulas": [{"formula": "Na3RuO4", "space_group": "C2/m", "share_of_atoms": 0.667, "formation_energy_eV_per_atom": -1.598, "structure_is_from": "the Materials Project"}, {"formula": "CaO", "space_group": "Fm-3m", "share_of_atoms": 0.333, "formation_energy_eV_per_atom": -3.219, "structure_is_from": "the Materials Project"}], "energy_above_that_mixture_meV_per_atom": -8}, "notes_on_the_results": {"notes": ["Through its 6 O, each Na shares edges with 6 Na, 4 Ca and 2 Ru, and corners with 4 Ca and 2 Ru. Through its 6 O, Ca shares edges with 6 Na, 3 Ca and 3 Ru, and corners with 6 Na. Through its 6 O, Ru shares edges with 6 Na and 6 Ca, and corners with 6 Na.", "Without a U, the gap in r²SCAN of a compound with moments on an open d shell can be several times too narrow."]}, "run_times": {"relaxation_and_ground_state": ["The learned potential PET-MAD, first guess at the structure, which DFT may not use (12 atoms): 12 s on 4 vCPUs (AMD EPYC).", "r²SCAN single point, 6 runs: from 6 s (12 atoms, 4×4×4 k-mesh, light settings) to 26 s (24 atoms, 32 k-points, spin-polarised, light settings) on 4 vCPUs (Intel Xeon), summing to 90 s.", "r²SCAN single point, 5 runs (spin-polarised): from 4 s (24 atoms, 32 k-points, light settings) to 14 s (12 atoms, 294 k-points) on 16 vCPUs, summing to 51 s.", "r²SCAN relaxation (12 atoms, 4×4×4 k-mesh, spin-polarised, 5 steps): 5 s on 16 vCPUs (AMD EPYC).", "r²SCAN single point with band energies, 3 runs (24 atoms, 147 k-points, spin-polarised): from 18 s (bands at 92 k-points) to 33 s (bands at 56 k-points) on 16 vCPUs, summing to 69 s.", "Together these used 40 vCPU-minutes."]}}